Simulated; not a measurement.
{"formula": "BiFeO3", "space_group": "C2/m", "property": "refractive index and optical absorption", "method": {"name": "r²SCAN+U by independent particles, moved to HSE06's gap, without excitons, local fields, phonons or spin–orbit coupling", "program": "dft", "known_error": "We have no test on magnets, and in our tests on 54 other crystals with direct gaps over 1.2 eV, it missed the refractive index measured below the gap by 3% on average."}, "notes": ["In a magnet one shift for all transitions is crude, and those within an ion's own shell, which colour many such crystals, are missing. If p, d or f levels of Bi form a band edge, spin–orbit coupling mixes them, which can brighten a weak or forbidden transition, though not one that parity forbids.", "Spin–orbit coupling, which is left out, narrows the band gap by an estimated 0.16 eV, and may move the onsets by as much.", "The onsets share the error of HSE06's gap. In our tests on 44 magnetic insulators of 3d metals, HSE06 missed the measured gap, mostly an edge of absorption, by 0.7 eV on average, and was usually too wide.", "Coordinates of k are in the reciprocal axes of the conventional cell.", "The remaining notes are on the crystal's structure and ground state.", "A real form can lie above another if it is made at high pressure or temperature. DFT can also misrank two forms, as r²SCAN puts rutile above anatase, and hcp Co above bcc.", "In our tests on oxides, the gap in r²SCAN with a U missed measured ones by 0.5 eV on average, and was about as often too wide as too narrow.", "With spin–orbit coupling a gap in r²SCAN+U is usually too narrow, so it needn't be nearer the real one than the gap without.", "r²SCAN+U can choose the wrong magnetic order, or give one to a crystal that really has none."], "caution": "The crystal's structure or ground state is in some doubt; see the notes after the results.", "structure": {"cell": {"a": 17.795, "b": 7.856, "c": 5.581, "beta": 108.44}, "sites": [["Bi", "4i", 0.0836, 0, 0.7753], ["Bi", "4i", 0.2529, 0, 0.5407], ["Bi", "4i", 0.4139, 0, 0.2108], ["Fe", "4e", 0.25, 0.25, 0], ["Fe", "8j", 0.0825, 0.2479, 0.3188], ["O", "4g", 0, 0.2182, 0], ["O", "4h", 0, 0.1828, 0.5], ["O", "4i", 0.1148, 0, 0.4151], ["O", "4i", 0.2298, 0, 0.9189], ["O", "4i", 0.442, 0, 0.6301], ["O", "8j", 0.1534, 0.2896, 0.7032], ["O", "8j", 0.1796, 0.2765, 0.2271]], "relaxed_in": "r²SCAN+U (U = 2.5 eV on Fe)", "starting_structure": "a calculated one from the Alexandria database"}, "values": {"refractive_index_at_long_wavelengths": 2.47, "electronic_permittivity": 6.11, "refractive_index_at_589_nm": 2.6, "refractive_index_at_589_nm_by_polarisation": {"at 9° from c": 2.55, "along b": 2.58, "nearly perpendicular to the bc plane": 2.67}, "birefringence_at_long_wavelengths": 0.097, "birefringence_at_589_nm": 0.118, "abbe_number": 15, "onset_of_direct_absorption_at_1_per_μm_eV": 3.53, "onset_above_band_gap_eV": 0.21, "onset_of_direct_absorption_at_10_per_μm_eV": 3.72, "direct_absorption_at_589_nm_per_μm": 0, "efficiency_of_an_ideal_solar_cell_0.5_μm_thick_by_direct_absorption_percent": 1.2}, "measured": ["Measured on BiFeO3 (R3c): refractive index 2.91 (at 1550 nm, 298 K, polycrystalline film, graded-index model, spectroscopic ellipsometry).", "Measured on BiFeO3 (rhombohedral 3m perovskite, R3c): refractive index 2.836 (film, 47 nm, at 800 nm, in the basal plane, spectroscopic ellipsometry).", "Measured on BiFeO3 (R3c): refractive index 2.91 (at 1550 nm, 298 K, polycrystalline film, spectroscopic ellipsometry).", "Measured on BiFeO3 (R3c): refractive index 2.6 (film, at 635 nm, transmission).", "Measured on FeBiO3 (R3c): size of the birefringence 0.34 (at 550 nm, optically negative, 297 K, retardation measured on an oblique cut)."], "ground_state": {"method": "r²SCAN+U", "program": "dft", "energy_above_hull_meV_per_atom": 15, "magnetic_order": "antiferromagnetic"}, "notes_on_the_results": {"notes": ["Every transition is moved up by 0.83 eV, which makes the least direct gap 3.33 eV, as in HSE06. That is also its band gap.", "The transition across r²SCAN+U's least direct gap, at the zone-boundary point k = (0.5, 0.5, −0.5), is forbidden or nearly so: its Kane energy 2|p|²/m is under 0.01 eV. The first transition at that point whose mean Kane energy is 1 eV or more lies 1.78 eV higher.", "The polarisations' onsets lie close together: their spread, from where one reaches 1 per μm to where all do, is 0.07 eV.", "Up to 10 eV, the mean ε₂, smoothed by 0.1 eV, has a peak of 8.3 at 6.9 eV.", "The remaining notes are on the crystal's structure and ground state.", "Another structure of this formula, a measured one (COD 2102909) in space group R3c, lies 11 meV per atom below the crystal.", "The ground state's band edges weren't searched for again with spin–orbit coupling, so its gap with that may be too wide."]}, "run_times": {"this_property": ["HSE06 single point with band energies (30 atoms, 30 k-points, bands at 7 k-points, spin-polarised): 1.9 min on 16 vCPUs (AMD EPYC).", "r²SCAN+U single point with independent-particle optics (30 atoms, 120 k-points, 60-point k-mesh for the optics, 260 bands, k·p interpolation between the k-points, spin-polarised): 2.7 min on 16 vCPUs (AMD EPYC).", "r²SCAN+U single point with independent-particle optics (30 atoms, 120 k-points, 1 k-point for the optics, 72 empty bands, spin-polarised): 2.1 min on 16 vCPUs (AMD EPYC).", "Together these used 1.8 vCPU-hours."]}}